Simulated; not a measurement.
{"formula": "CoFeRhSe4", "space_group": "P4_122", "property": "magnetic ordering temperature, exchange couplings and magnons", "method": {"name": "r²SCAN linear response, with a classical Monte Carlo", "program": "The DFT code and UppASD 6.0.2", "known_error": "On insulators it came within a fifth of the measured ordering temperature for 10 of 16 in our first test, but within a quarter for only 3 of 11 in a second, where it gave 0.5 to 5 times the measured one."}, "notes": ["The spins are turned slightly, with all the electrons free to relax, and the energy is mapped on E = −Σ J e·e over pairs of unit vectors, so a positive J favours parallel spins.", "The magnons are from linear spin-wave theory without anisotropy.", "The response is on a k-mesh of 64 points, with 292 empty bands and a smearing of 0.05 eV.", "The Curie–Weiss temperature is much rougher than an ordering temperature, and can have the wrong sign where couplings compete.", "A coupling's neighbours are the number of such pairs that an atom of its first site has, on average.", "With the same couplings, quantum spins S would have mean-field and Curie–Weiss temperatures (S + 1)/S times as large as these classical ones.", "For Cr, Mn, Fe and Ni, r²SCAN's couplings are about 1.1 to 1.7 times too strong (judging by Alaei et al., arXiv:2504.15764). Classical spins order too low, which partly hides that in the temperature.", "The remaining notes are on the crystal's structure and ground state.", "r²SCAN's large moments can open a gap in a chalcogenide or pnictide of Fe, Co or Ni that is really a metal, as FeSe is, though a real gap may also be over twice as wide.", "r²SCAN can choose the wrong magnetic order, or give one to a crystal that really has none."], "caution": "Some of these results are doubtful; see the notes after them.", "structure": {"cell": {"a": 7.232, "c": 10.228}, "sites": [["Co", "4a", 0, 0.2435, 0], ["Fe", "4c", 0.2523, 0.2523, 0.375], ["Rh", "4b", 0.5, 0.2421, 0], ["Se", "8d", 0.0175, 0.2406, 0.7654], ["Se", "8d", 0.2424, 0.4706, 0.992]], "relaxed_in": "r²SCAN", "starting_structure": "a calculated one from the Open Quantum Materials Database"}, "values": {"neel_temperature_K": 189, "mean_field_temperature_K": 250, "curie_weiss_temperature_K": -232, "model_keeps_the_order": true, "magnon_bandwidth_meV": 37, "fastest_magnon_speed_km_per_s": 19, "slowest_magnon_speed_km_per_s": 15, "mean_spins_with_what_they_induce_μB": {"Fe": 3.65}, "chief_couplings": [{"pair": "Fe–Fe", "distance_Å": 4.4, "neighbours": 2, "spins": "opposed", "J_meV": -12.6}, {"pair": "Fe–Fe", "distance_Å": 4.46, "neighbours": 2, "spins": "opposed", "J_meV": -10.8}, {"pair": "Fe–Fe", "distance_Å": 7.23, "neighbours": 4, "spins": "parallel", "J_meV": 0.4}, {"pair": "Fe–Fe", "distance_Å": 7.23, "neighbours": 4, "spins": "parallel", "J_meV": -0.15}, {"pair": "Fe–Fe", "distance_Å": 8.47, "neighbours": 4, "spins": "opposed", "J_meV": -3.5}, {"pair": "Fe–Fe", "distance_Å": 8.47, "neighbours": 2, "spins": "opposed", "J_meV": -1.2}, {"pair": "Fe–Fe", "distance_Å": 8.49, "neighbours": 2, "spins": "opposed", "J_meV": 0.43}, {"pair": "Fe–Fe", "distance_Å": 8.49, "neighbours": 4, "spins": "opposed", "J_meV": -0.21}, {"pair": "Fe–Fe", "distance_Å": 10.23, "neighbours": 2, "spins": "parallel", "J_meV": 1.2}, {"pair": "Fe–Fe", "distance_Å": 10.23, "neighbours": 4, "spins": "parallel", "J_meV": -0.3}]}, "ground_state": {"method": "r²SCAN", "program": "dft", "energy_above_hull_meV_per_atom": 41, "magnetic_order": "antiferromagnetic"}, "notes_on_the_results": {"notes": ["In this calculation it has a gap of only 0.07 eV. That is judged on a k-mesh, between whose points so narrow a gap may close.", "All of one atom's couplings add up to: Fe +64.6 meV. In such a sum each counts as positive where it favours this order. The model fades them out between 7 and 14 Å, and each sum is of the faded ones, though the chief couplings are given whole. In the model, parallel spins lie 62 meV per spin above this order, with the structure held.", "In the model this order is stable against every small turn, so no spiral, canting or other order lies lower."]}, "run_times": {"this_property": ["r²SCAN single point (28 atoms, 36 k-points, spin-polarised, light settings): 53 s on 16 vCPUs (Intel Xeon).", "r²SCAN single point with exchange couplings (28 atoms, 64 k-points, spin-polarised): 40 min on 16 vCPUs (Intel Xeon).", "UppASD, classical Heisenberg Monte Carlo temperature scan with the model's ground state and spin waves (4 spins and 172 couplings per cell, supercells of some thousands of spins): 23 s on 16 vCPUs (AMD EPYC).", "Together these used 11 vCPU-hours."]}}